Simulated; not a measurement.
{"formula": "Co8Pt3", "space_group": "C2/m", "property": "Bader charges", "method": {"name": "r²SCAN, with Bader's analysis of the density", "program": "our DFT code", "known_error": "In our tests on over 100 crystals, our DFT code's and VASP's mean charges of an element differed by 0.01 e in the median, and by about 0.3 e at most, in perchlorates, where our DFT code's match a calculation with all the electrons."}, "notes": ["Sites are numbered by element in the order of the structure's list, and are given only where an element's atoms differ by 0.05 e or more.", "A Bader charge is not an oxidation state: in a salt it's usually smaller, and in an alloy it also counts how the atoms share the space.", "Our own script averages the atoms' charges, and gives any maximum of the density on a bond between two like atoms of a non-metal or metalloid to those atoms.", "Electrons between the atoms, as in an electride, count as an atom's unless the density has a maximum there.", "The values leave out spin–orbit coupling.", "The remaining notes are on the crystal's structure and ground state.", "r²SCAN puts the magnetic metals Cr, Fe and Co too low in energy beside many of their compounds, so one that has been made can seem unstable, most of all where that element is among its competing phases.", "r²SCAN can give a metal moments that are too large, or that the real one lacks, and can choose the wrong order."], "values": {"mean_charges_e": {"Co": 0.32, "Pt": -0.86}, "charges_of_unlike_sites_e": {"Co1": 0.32, "Co2": 0.33, "Co3": 0.35, "Co4": 0.29, "Pt1": -0.93, "Pt2": -0.83}, "mean_basin_volumes_Å3": {"Co": 10.4, "Pt": 17.1}}, "structure": {"cell": {"a": 8.157, "b": 3.668, "c": 9.324, "beta": 105.6}, "sites": [["Co", "4i", 0.1828, 0, 0.2718], ["Co", "4i", 0.2728, 0, 0.9107], ["Co", "4i", 0.3563, 0, 0.5462], ["Co", "4i", 0.4542, 0, 0.1807], ["Pt", "2a", 0, 0, 0], ["Pt", "4i", 0.0915, 0, 0.6413]], "relaxed_in": "r²SCAN", "starting_structure": "a calculated one from the Alexandria database"}, "ground_state": {"method": "r²SCAN", "program": "our DFT code", "energy_above_hull_meV_per_atom": 54, "magnetic_order": "ferromagnetic"}, "run_times": {"this_property": ["Our DFT code, r²SCAN single point with Bader charges (11 atoms, 720 k-points, spin-polarised): 92 s on 16 vCPUs (AMD EPYC)."]}}